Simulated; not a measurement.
{"formula": "Ba2LaCu5S6", "space_group": "C2/m", "property": "lattice thermal conductivity", "of": {"temperature_K": 600}, "method": {"name": "the phonons' Boltzmann equation with three-phonon, four-phonon and isotope scattering, and wave-like tunnelling between branches, on forces from r²SCAN", "program": "The DFT code, phono3py 4.13 and FourPhonon 1.3, with our own scripts for the force constants", "known_error": "In our tests near 300 K, some in PBEsol, crystals that were too anharmonic for this method or had imaginary modes came out at 0.3 to 4 times the measured value."}, "notes": ["The crystal is taken as perfectly ordered, and any mixing of its elements on one kind of site, as in a solid solution, would usually lower the conductivity, and greatly if their masses differ widely.", "An element's sites are numbered in the order in which the structure lists them.", "Wavevectors q are in the reciprocal axes of the conventional cell.", "The remaining notes are on the crystal's structure and ground state.", "r²SCAN puts Cu's and Ag's filled d levels too high, so such a compound's gap is typically 0.6 to 1.1 eV too narrow, and can close."], "caution": "Some of these results are doubtful; see the notes after them.", "values": {"conductivity_W_per_m_K": null}, "structure": {"cell": {"a": 13.824, "b": 4.088, "c": 10.349, "beta": 91.73}, "sites": [["Ba", "4i", 0.2619, 0, 0.7644], ["La", "2a", 0, 0, 0], ["Cu", "2d", 0, 0.5, 0.5], ["Cu", "4i", 0.1121, 0, 0.4749], ["Cu", "4i", 0.4667, 0, 0.252], ["S", "4i", 0.0612, 0, 0.2641], ["S", "4i", 0.3498, 0, 0.4286], ["S", "4i", 0.3637, 0, 0.0679]], "relaxed_in": "r²SCAN", "starting_structure": "a guess, made by putting other elements into another crystal's structure, and relaxing or resizing it with learned potentials"}, "ground_state": {"method": "r²SCAN", "program": "dft", "energy_above_hull_meV_per_atom": 5, "magnetic_order": "none"}, "notes_on_the_results": {"notes": ["The conductivity isn't settled, since in displacements as large as thermal motion's at 600 K the cubic forces are 33.2% of the harmonic ones, and we trust force constants of the lattice at rest only up to 30%. The fitted force constants give no imaginary phonon.", "Its phonons' widths are on average 15.4% of their frequencies, counting none as over 100%, where we trust this perturbation theory only up to 8%. Without four-phonon scattering, whose calculated rates are unsure once they are so high, the mean width would be 9.5%. The solution itself came to 0.65 W/(m K), as a mean over directions. That and the figures below may be far off, and count as no values. In our tests, crystals that were too anharmonic mostly came out at 0.4 to 0.9 times their measured conductivities, but CuI at 4 times. The force constants were fitted to the forces in 100 randomly displaced supercells, with Born charges found by perturbation theory with r²SCAN.", "By direction, the solution came to 0.53 W/(m K) along a, 0.83 along b and 0.58 along c, and its principal values are 0.49, 0.62 and 0.83. The lowest lies 34° from a.", "The heat capacity is 1.95 MJ/(m³ K). In displacements as large as classical thermal motion's, the cubic forces are 33% of the harmonic ones. The strongest bonds set that figure, which says little of a loosely held atom. Over all the modes, most of which carry little heat, the phonons' widths are on average 15.4% of their frequencies, and would be 9.5% without four-phonon scattering. Four-phonon collisions make 19% of the scattering of those that carry the heat.", "Half of the heat is carried by phonons below 36 cm⁻¹, and nine tenths below 92, in a spectrum that reaches 380 and whose widest gap runs from 341 to 374. Half is carried by free paths of over 10 nm, in modes that hold 0.42% of the heat capacity. Half is carried by phonons that are faster than 2.2 km/s, and half by those that live longer than 4.3 ps. These medians follow whichever modes still carry the heat, so more scattering can raise them.", "By frequency, in steps of 20 cm⁻¹ from zero, the shares of the heat are 22, 40, 18, 8, 3, 3 and 1%, with 5% above 140. By branch, counted from the lowest at each wavevector, the first 6 carry 25, 27, 25, 4, 4 and 1%, and the other 36 together 13%.", "These are the 8 modes with the largest shares of the heat on this mesh of 650 wavevectors, each with its number of equivalent wavevectors, its frequency, speed and lifetime, and their joint share: branch 3 at q = (1/5, 0, 0), ×2, 18 cm⁻¹, 3.7 km/s, 17 ps, 3.4%; branch 3 at q = (0, 1/13, 0), ×2, 30 cm⁻¹, 4.5 km/s, 7.8 ps, 3.4%; branch 3 at q = (1/5, 1/13, 0), ×4, 36 cm⁻¹, 4.3 km/s, 4.8 ps, 2.8%; branch 3 at q = (0, 1/13, 1/5), ×4, 39 cm⁻¹, 4.0 km/s, 4.9 ps, 2.7%; branch 1 at q = (1/5, 1/13, 0), ×4, 18 cm⁻¹, 2.3 km/s, 15 ps, 2.5%; branch 1 at q = (0, 1/13, 0), ×2, 15 cm⁻¹, 2.3 km/s, 20 ps, 2.2%; branch 2 at q = (1/5, 1/13, 0), ×4, 19 cm⁻¹, 2.4 km/s, 12 ps, 2.2%; branch 2 at q = (0, 0, 1/5), ×2, 15 cm⁻¹, 2.2 km/s, 20 ps, 2.1%. The modes nearest Γ also stand for the longer waves that the mesh misses, so their shares, and those of the lowest frequencies, depend on the mesh. The four-phonon rates are sampled at random, so the lifetime and share of a mode that is scattered mostly that way can be far off.", "It would be 18% higher without four-phonon scattering, the same with one isotope of each element, and the same by relaxation times, which treat every collision as resisting the flow. Tunnelling between modes gives 35% of it, or 0.23 W/(m K), which is left out of the shares of the heat above. Our own correction for the longest sound waves, which phono3py's mesh samples poorly, gives 10% of the conductivity. In grains of 100 nm, whose walls scatter every phonon, it is 0.59 W/(m K), or 91% as much. That includes 0.23 W/(m K) of tunnelling, which was calculated again with the walls' scattering added to the modes' widths. Of the heat in those grains, tunnelling aside, half is carried below 37 cm⁻¹ and nine tenths below 101, and the lowest three branches carry 73%. With tunnelling, the conductivity within such a grain is 0.48 W/(m K) along a, 0.76 along b and 0.53 along c. Tunnelling isn't calculated again for the mean values without four-phonon scattering and with one isotope of each element, but is held at 0.23 W/(m K).", "By the fitted force constants, the lowest optical mode at Γ is 53 cm⁻¹, moving the atoms mostly along b, with 74% of its kinetic energy on Cu (35% on Cu2 and 27% on Cu1), 13% on La and 12% on S; and the lowest mode of the waves that double the cell, at q = (0, 0, 1/2), is 28 cm⁻¹, moving the atoms mostly along a, with 44% of its kinetic energy on Ba, 22% on La, 18% on S (10% on S3) and 15% on Cu (14% on Cu3). Under 40 cm⁻¹ the fit can be off by tens of cm⁻¹, and can hide a weak instability. A mode can be low because its atoms are heavy, so these shares needn't show which atom is held most loosely.", "At 600 K its phonons are strongly damped. Heat then also shifts their frequencies, which is left out, and can change the value by a third or more.", "A separate calculation of its harmonic spectrum, by frozen waves, found no imaginary mode at its own wavevectors."]}, "run_times": {"this_property": ["Drawing of randomly displaced supercells: 2 s on 4 vCPUs (AMD EPYC).", "r²SCAN single point, 104 runs: from 9 s (42 atoms, 2×2×2 k-mesh) to 70 s (70 atoms, 24 k-points) on 16 vCPUs, summing to 34 min.", "r²SCAN DFPT permittivity and Born charges with their ground state (14 atoms, 96 k-points, further k-points of its own for the field's response): 58 s on 16 vCPUs (AMD EPYC).", "phono3py and FourPhonon, phonon Boltzmann transport with three-phonon scattering and randomly sampled four-phonon processes, after a fit of force constants to given forces (14 atoms, 650 three-phonon q-points): 9.6 min on 16 vCPUs (Intel Xeon).", "Together these used 12 vCPU-hours."]}}